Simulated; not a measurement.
{"formula": "CoS6F2", "space_group": "P-1", "property": "infrared spectrum", "method": {"name": "r²SCAN+rVV10, from the harmonic vibrations at Γ and the Born charges, with those charges from Berry phases, and with the electronic permittivity in HSE06", "program": "dft", "known_error": "In our tests of r²SCAN on 200 measured infrared and Raman lines of 41 crystals, half of the frequencies were within 1.6% and nine in ten within 7%, soft ones worst, but no intensity was compared with a measurement; none of those tests was on a magnet."}, "notes": ["In our tests HSE06's electronic permittivity was 5% below the measured one in MnO, and 7 to 25% below PBEsol+U's in four oxides.", "By symmetry, the optical modes are 12Ag, seen in Raman spectra alone; and 12Au, seen in infrared spectra alone.", "Only a few kinds of bond are examined in naming a mode's motion, so it may also stretch others.", "The lines are at their harmonic, transverse frequencies, and a negative one is imaginary. Stability away from Γ wasn't calculated. Intensities are areas, averaged over directions and for a mole of the formula as it's written. A relative one has the largest as 100, and is null where symmetry forbids the line. Only the main shares of the kinetic energy are given.", "The remaining notes are on the crystal's structure and ground state.", "Without a U, the gap in r²SCAN+rVV10 of a compound with moments on an open d shell can be several times too narrow.", "r²SCAN+rVV10 can choose the wrong magnetic order, or give one to a crystal that really has none."], "caution": "Some of these results are doubtful; see the notes after them.", "values": {"infrared_active_lines": 12, "strongest_line_cm-1": null, "as_calculated_for_the_unstable_structure": {"strongest_line_cm-1": 451, "its_intensity_km_per_mol": 445, "total_intensity_km_per_mol": 1120, "highest_polar_longitudinal_frequency_cm-1": 490, "lines": [{"frequency_cm-1": -38, "symmetry": "Au", "relative_intensity": 54, "raman_active": false, "kinetic_energy": "F 57%, Co 42%", "motion": "bends CoF₂ groups"}, {"frequency_cm-1": 79, "symmetry": "Ag", "relative_intensity": null, "raman_active": true, "kinetic_energy": "S 80%, F 20%", "motion": "turns S₆ groups"}, {"frequency_cm-1": 80, "symmetry": "Au", "relative_intensity": 4, "raman_active": false, "kinetic_energy": "Co 35%, S 35%, F 30%", "motion": "shifts CoF₂ groups"}, {"frequency_cm-1": 105, "symmetry": "Au", "relative_intensity": 4, "raman_active": false, "kinetic_energy": "Co 46%, S 34%, F 20%", "motion": "shifts CoF₂ groups"}, {"frequency_cm-1": 119, "symmetry": "Ag", "relative_intensity": null, "raman_active": true, "kinetic_energy": "S 100%", "motion": "turns S₆ groups"}, {"frequency_cm-1": 130, "symmetry": "Ag", "relative_intensity": null, "raman_active": true, "kinetic_energy": "S 89%", "motion": "turns S₆ groups"}, {"frequency_cm-1": 148, "symmetry": "Au", "relative_intensity": 4, "raman_active": false, "kinetic_energy": "Co 51%, S 36%", "motion": "shifts CoF₂ groups"}, {"frequency_cm-1": 164, "symmetry": "Ag", "relative_intensity": null, "raman_active": true, "kinetic_energy": "F 70%, S 30%", "motion": "turns CoF₂ groups"}, {"frequency_cm-1": 188, "symmetry": "Ag", "relative_intensity": null, "raman_active": true, "kinetic_energy": "F 96%", "motion": "turns CoF₂ groups"}, {"frequency_cm-1": 196, "symmetry": "Au", "relative_intensity": 56, "raman_active": false, "kinetic_energy": "F 57%, S 24%, Co 19%", "motion": "bends CoF₂ groups"}, {"frequency_cm-1": 202, "symmetry": "Au", "relative_intensity": 11, "raman_active": false, "kinetic_energy": "S 80%, F 17%", "motion": "bends S₆ groups"}, {"frequency_cm-1": 206, "symmetry": "Ag", "relative_intensity": null, "raman_active": true, "kinetic_energy": "S 100%", "motion": "bends S₆ groups"}, {"frequency_cm-1": 214, "symmetry": "Ag", "relative_intensity": null, "raman_active": true, "kinetic_energy": "S 98%", "motion": "bends S₆ groups"}, {"frequency_cm-1": 234, "symmetry": "Au", "relative_intensity": 1, "raman_active": false, "kinetic_energy": "S 97%", "motion": "bends S₆ groups"}, {"frequency_cm-1": 303, "symmetry": "Ag", "relative_intensity": null, "raman_active": true, "kinetic_energy": "S 99%", "motion": "bends S₆ groups"}, {"frequency_cm-1": 305, "symmetry": "Au", "relative_intensity": 3, "raman_active": false, "kinetic_energy": "S 95%", "motion": "bends S₆ groups"}, {"frequency_cm-1": 343, "symmetry": "Au", "relative_intensity": 0, "raman_active": false, "kinetic_energy": "S 100%", "motion": "stretches S–S antisymmetrically"}, {"frequency_cm-1": 381, "symmetry": "Ag", "relative_intensity": null, "raman_active": true, "kinetic_energy": "F 90%", "motion": "stretches Co–F symmetrically"}, {"frequency_cm-1": 409, "symmetry": "Ag", "relative_intensity": null, "raman_active": true, "kinetic_energy": "S 92%", "motion": "stretches S–S"}, {"frequency_cm-1": 423, "symmetry": "Ag", "relative_intensity": null, "raman_active": true, "kinetic_energy": "S 100%", "motion": "stretches S–S"}, {"frequency_cm-1": 430, "symmetry": "Au", "relative_intensity": 14, "raman_active": false, "kinetic_energy": "S 95%", "motion": "stretches S–S"}, {"frequency_cm-1": 451, "symmetry": "Au", "relative_intensity": 100, "raman_active": false, "kinetic_energy": "F 60%, Co 36%", "motion": "stretches Co–F antisymmetrically"}, {"frequency_cm-1": 478, "symmetry": "Au", "relative_intensity": 2, "raman_active": false, "kinetic_energy": "S 100%", "motion": "stretches S–S"}, {"frequency_cm-1": 491, "symmetry": "Ag", "relative_intensity": null, "raman_active": true, "kinetic_energy": "S 100%", "motion": "stretches S–S"}]}}, "structure": {"cell": {"a": 3.601, "b": 6.89, "c": 6.711, "alpha": 76.96, "beta": 84.27, "gamma": 85}, "sites": [["Co", "1a", 0, 0, 0], ["S", "2i", -0.0569, 0.4287, 0.2415], ["S", "2i", 0.1494, 0.6975, 0.2652], ["S", "2i", 0.1692, 0.2311, 0.4815], ["F", "2i", 0.4511, 0.9333, 0.8449]], "relaxed_in": "r²SCAN+rVV10", "starting_structure": "a calculated one from the Alexandria database"}, "ground_state": {"method": "r²SCAN+rVV10", "program": "dft", "energy_above_hull_meV_per_atom": 199, "magnetic_order": "antiferromagnetic"}, "notes_on_the_results": {"notes": ["No line or strength counts as a value, since the structure is unstable.", "The Born charges, as means over directions and each element's atoms, are 2.42 for Co, 0.11 for S and −1.54 for F. A line's dipole needn't follow from the mean Born charges, since their principal values run from 1.76 to 2.94 for Co, from −0.42 to 0.48 for S and from −1.93 to −1.23 for F.", "An imaginary frequency means that in r²SCAN+rVV10 the crystal would distort along that vibration. Moving the atoms along the vibration at 38i cm⁻¹ would lower the space group to P1."]}, "run_times": {"this_property": ["r²SCAN+rVV10 finite-difference Γ-point phonons with their ground state, 2 runs (18 atoms, spin-polarised): 15 min (96 k-points) and 48 min (288 k-points) on 16 vCPUs (Intel Xeon).", "r²SCAN+rVV10 single point with Berry-phase polarisation, 28 runs (18 atoms, 150 k-points, spin-polarised): 38 s to 2.5 min each on 16 vCPUs (Intel Xeon), summing to 47 min.", "HSE06 single point (18 atoms, 36 k-points, spin-polarised): 75 s on 16 vCPUs (Intel Xeon).", "HSE06 DFPT permittivity and Born charges with their ground state (18 atoms, 36 k-points, further k-points of its own for the field's response, spin-polarised): 8.3 min on 32 vCPUs (Intel Xeon).", "Together these used 34 vCPU-hours."]}}